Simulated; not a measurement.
{"formula": "YPdCu4", "space_group": "P-6m2", "property": "optical response and colour of a metal", "method": {"name": "r²SCAN", "program": "dft", "known_error": "In our tests on 21 metals, its reflectance near 633 nm missed the measured one by 4 percentage points in the median, but by 19 to 28 in copper, TiN and AuAl₂, and in an earlier test by 38 in VN."}, "notes": ["The spectrum is that of independent particles, without local fields or spin–orbit coupling. The free electrons' damping isn't calculated, but taken as 0.1 eV. The transitions between bands are smeared by 0.1 eV, and their lifetimes, which would smooth peaks and dips, are left out.", "A reflectance is a flat surface's at normal incidence, and the colour is that of its mirror reflection in daylight. They and ε are means over polarisations. The film is free-standing and has that mean ε, and the sunlight is AM1.5G. The sphere is far smaller than the wavelength, and a value for a range is a mean over photon energy.", "r²SCAN puts the filled d bands of Cu too high, so any transitions from them begin too low, in a true metal by some tenths of an eV.", "The lowest plasmon is taken as the first energy at which ε₁ rises through zero with an ε₂ under 2, or under 5 if that zero is sharp."], "values": {"unscreened_plasma_energy_of_free_electrons_eV": 5.17, "least_unscreened_plasma_energy_over_polarisations_eV": 4.29, "polarisation_of_plasmon_and_onset": "along c", "lowest_plasmon_eV": null, "interband_onset_eV": null, "reflectance_percent": {"450 nm": 52, "550 nm": 55, "633 nm": 61, "650 nm": 62}, "permittivity_at_633_nm": {"ε1": -7.2, "ε2": 11}, "interband_ε2": {"0.5 eV": 121, "0.75 eV": 59, "1 eV": 28, "1.25 eV": 15, "1.5 eV": 11, "2 eV": 11, "3 eV": 9.9, "5 eV": 5.5}, "plasmonic_quality_−ε1/ε2_at_633_nm": 0.64, "colour_CIELAB": {"L*": 80, "a*": 2, "b*": 4, "C*": 4}, "sunlight_absorbed_by_an_opaque_piece_percent": 31, "daylight_through_a_10_nm_film_percent": 35, "width_of_hyperbolic_range_eV": 0.0, "absorption_of_a_small_sphere_in_water_um2_per_um3": {"400 to 700 nm": 23, "700 to 1350 nm": 4.8}, "mean_interband_ε2_from_800_to_2500_nm": 39}, "structure": {"cell": {"a": 5.023, "c": 4.17}, "sites": [["Y", "1a", 0, 0, 0], ["Pd", "1c", "1/3", "2/3", 0], ["Cu", "1e", "2/3", "1/3", 0], ["Cu", "3k", 0.5033, 0.4967, 0.5]], "relaxed_in": "r²SCAN", "starting_structure": "a guess, made by putting other elements into another crystal's structure, and relaxing or resizing it with learned potentials"}, "ground_state": {"method": "r²SCAN", "program": "dft", "energy_above_hull_meV_per_atom": 28, "magnetic_order": "none"}, "notes_on_the_results": {"notes": ["The free electrons' plasma energy is 5.17 eV (4.3 across c and 6.6 along c). The plasmon is given for light polarised along c, where the crystal conducts best. That polarisation's ε₁ first rises through zero at 7.16 eV, but with an ε₂ of 2.3 that is too damped to count as a plasmon. With such a loss a zero counts only if its width is under a fifth of its energy, and this one's width is 5.20 eV. That polarisation has no plasmon up to 24 eV.", "For light polarised along c, the ε₂ of the transitions between bands is already over 1 at 0.3 eV, the lowest energy that is looked at, so no onset is given.", "At 633 nm, by axis, ε is −4.6 + 12i across c and −13 + 9.4i along c. Depending on the polarisation, it reflects 55% across c and 74% along c, a contrast of 19 points.", "Between 0.5 and 5 eV, a small sphere of it in water absorbs with its most prominent peak at 3.80 eV, where its cross-section for each volume is 61 μm² per μm³ and ε is −1.9 + 4.8i. By 5 eV that cross-section has risen further, to 82. The sphere's plasmon needs ε₁ near −3.5 and a small ε₂.", "From 7.16 eV to 8 eV, the highest that is looked at, ε₁ is negative for one polarisation and positive for another. But to count as hyperbolic it has to be larger in size than ε₂ in both, and no such range is 0.05 eV wide. Within that stretch it comes nearest at 7.99 eV, where ε is −0.86 + 2.3i across c and 0.21 + 2.2i along c.", "The remaining notes are on the crystal's structure and ground state.", "The crystal lies 28 meV per atom above another structure of this formula, one built by analogy with a form of TbPdCu₄, in space group F-43m."]}, "run_times": {"this_property": ["r²SCAN single point with independent-particle optics (6 atoms, 891 k-points, 93 bands, k·p interpolation between the k-points): 81 s on 4 vCPUs (Intel Xeon)."]}}